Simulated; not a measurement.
{"formula": "Ba6RhPtAg2", "space_group": "P2_1/c", "property": "orbital make-up of the electronic states", "method": {"name": "r²SCAN, with Löwdin's projections of the states", "program": "our DFT code", "known_error": "In our tests on 61 crystals, our DFT code and VASP agreed within 0.05 eV on a centre and 1 point on a share nine times in ten, but another choice of orbitals often changes a share by 10 to 60% of itself, and typically moves a centre by 0.1 eV, or by 0.3 for an early metal's d and 0.7 for a metal's p."}, "notes": ["Our DFT code projects the states on free atoms' orbitals, made orthogonal by Löwdin's method, and our own script averages over energy, so counts and shares are approximate.", "A shell's centre is the mean energy of the middle 80% of its filled states, over all its element's atoms, and its marks are the means around their 10% and 90% points. Its count includes its share of the bonds, so a formally empty shell has one too.", "Energies are from the Fermi level, and states are counted down to −12 eV, or −17 for Ba 5p. A shell may have gaps between its marks, so its centre is a mean and needn't be a level. Weight in a distant band can pull a mark far out, and the centre too.", "Densities of states are of both spins, and are converged to about 5%, except beside narrow peaks and in dips. Those at the Fermi level are averaged over about 0.1 eV, so beside a steep edge they take in its tail.", "The rest of the states lies in shells that aren't named, such as most elements' outer s, or in no orbital, as between the atoms. Most metals' empty p shells aren't projected on, so their neighbours' counts and shares take in part of that weight.", "The empty d shell of Ba is projected on for the shares, and not for the counts.", "The d shell of Ba is wide enough to take in part of the neighbours' states, so its weight at the Fermi level can be too high.", "These states are calculated without spin–orbit coupling, which would split Ba 5p and Pt 5d."], "values": {"filled_shells": {"Ba 5p": {"electrons_per_atom": 6.0, "centre_eV": -14.12, "lower_mark_eV": -14.4, "upper_mark_eV": -13.9}, "Rh 4d": {"electrons_per_atom": 9.1, "centre_eV": -1.73, "lower_mark_eV": -1.9, "upper_mark_eV": -1.5}, "Pt 5d": {"electrons_per_atom": 9.5, "centre_eV": -2.92, "lower_mark_eV": -3.0, "upper_mark_eV": -2.7}, "Ag 4d": {"electrons_per_atom": 9.9, "centre_eV": -4.8, "lower_mark_eV": -4.9, "upper_mark_eV": -4.7}}, "states_at_the_fermi_level_per_eV_per_atom": 0.7, "mean_states_per_eV_per_atom_in_ranges_from_the_fermi_level": {"−1.5 to 0 eV": 0.51, "−0.3 to 0 eV": 0.64, "0 to 0.3 eV": 0.66, "0 to 1.5 eV": 1.06}, "shares_at_the_fermi_level_percent": {"Ba 5d": 62, "Rh 4d": 2, "Pt 5d": 1, "the rest": 34}, "states_at_the_fermi_level_per_eV_per_atom_of_its_element": {"Ba 5d": 0.73, "Rh 4d": 0.14, "Pt 5d": 0.077, "Ag 4d": 0.017}}, "structure": {"cell": {"a": 7.848, "b": 8.693, "c": 14.012, "beta": 123.72}, "sites": [["Ba", "4e", 0.1229, 0.0365, 0.2469], ["Ba", "4e", 0.2338, 0.6899, 0.0594], ["Ba", "4e", 0.3784, 0.1824, 0.0589], ["Rh", "2a", 0, 0, 0], ["Pt", "2d", 0.5, 0, 0.5], ["Ag", "4e", 0.2964, 0.1011, 0.7502]], "relaxed_in": "r²SCAN", "starting_structure": "a calculated one from the Alexandria database"}, "ground_state": {"method": "r²SCAN", "program": "our DFT code", "energy_above_hull_meV_per_atom": 29, "magnetic_order": "none"}, "notes_on_the_results": {"notes": ["Within 1.5 eV of the Fermi level the density of states, per eV and atom and averaged over about 0.1 eV, is highest (1.70) at the upper end of that range. Within 1.5 eV of the Fermi level it is lowest (0.065) at −0.95 eV."]}, "run_times": {"this_property": ["Our DFT code, r²SCAN single point with density of states, 2 runs (20 atoms, 60 k-points, 432-point k-mesh for the density of states): 3.2 to 3.7 min each on 16 vCPUs (Intel Xeon).", "Of these, the runs added for the analysis of the shells (methods run: r²SCAN) used 59 vCPU-minutes.", "Of these, the runs added for the analysis of the Fermi level (methods run: r²SCAN) used 52 vCPU-minutes.", "A calculation may also rest on runs that weren't added for it."]}}